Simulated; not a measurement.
{"formula": "NaCeBrCl4", "space_group": "C2/m", "property": "orbital make-up of the electronic states", "method": {"name": "r²SCAN+rVV10, with Löwdin's projections of the states", "program": "our DFT code", "known_error": "In our tests on 61 crystals, our DFT code and VASP agreed within 0.05 eV on a centre and 1 point on a share nine times in ten, but another choice of orbitals often changes a share by 10 to 60% of itself, and typically moves a centre by 0.1 eV, or by 0.3 for an early metal's d and 0.7 for a metal's p."}, "notes": ["Our DFT code projects the states on free atoms' orbitals, made orthogonal by Löwdin's method, and our own script averages over energy, so counts and shares are approximate.", "A shell's centre is the mean energy of the middle 80% of its filled states, over all its element's atoms, and its marks are the means around their 10% and 90% points. Its count includes its share of the bonds, so a formally empty shell has one too.", "Energies are from the valence-band top, and states are counted down to −12 eV, or −17 for Ce 5d, Br 4p and Cl 3p. A shell may have gaps between its marks, so its centre is a mean and needn't be a level. Weight in a distant band can pull a mark far out, and the centre too.", "The shares of the highest filled and the lowest empty state are means over any states that are degenerate with them. Those within 0.3 eV can differ, since a flatter band nearby can outweigh that state.", "The rest of the states lies in shells that aren't named, such as most elements' outer s, or in no orbital, as between the atoms. Most metals' empty p shells aren't projected on, so their neighbours' counts and shares take in part of that weight.", "The d shell of Ce is wide enough to take in part of the neighbours' states, so its weight in the filled states can be too high.", "These states are calculated without spin–orbit coupling, which would split Br 4p and Ce 4f.", "The remaining notes are on the crystal's structure and ground state.", "The gap of a halide in r²SCAN+rVV10 is typically 25 to 35% too narrow, by our tests."], "caution": "The crystal's structure or ground state is in some doubt; see the notes after the results.", "structure": {"cell": {"a": 12.148, "b": 8.646, "c": 8.724, "beta": 104.53}, "sites": [["Na", "4i", 0.1181, 0, 0.3781], ["Ce", "4i", 0.3396, 0, 0.8126], ["Br", "4i", 0.4184, 0, 0.1515], ["Cl", "4i", 0.1152, 0, 0.7012], ["Cl", "4i", 0.3461, 0, 0.5199], ["Cl", "8j", 0.1531, 0.2038, 0.1565]], "relaxed_in": "r²SCAN+rVV10", "starting_structure": "a calculated one from the Alexandria database"}, "values": {"filled_shells": {"Ce 5d": {"electrons_per_atom": 2.0, "centre_eV": null, "lower_mark_eV": null, "upper_mark_eV": -1.2}, "Ce 4f": {"electrons_per_atom": 1.0, "centre_eV": -0.84, "lower_mark_eV": -1.6, "upper_mark_eV": -0.3}, "Br 4p": {"electrons_per_atom": 5.2, "centre_eV": -1.05, "lower_mark_eV": -2.3, "upper_mark_eV": -0.2}, "Cl 3p": {"electrons_per_atom": 5.4, "centre_eV": -1.3, "lower_mark_eV": -2.3, "upper_mark_eV": -0.5}}, "shares_within_0.3_eV_of_the_valence_band_top_percent": {"Br 4p": 57, "Cl 3p": 38, "Ce 4f": 4, "Ce 5d": 1, "the rest": 1}, "shares_within_0.3_eV_of_the_conduction_band_bottom_percent": {"Ce 4f": 96, "Cl 3p": 2, "Br 4p": 1}, "shares_of_the_highest_filled_state_percent": {"Br 4p": 50, "Cl 3p": 46, "Ce 4f": 4}, "shares_of_the_lowest_empty_state_percent": {"Ce 4f": 99}}, "ground_state": {"method": "r²SCAN+rVV10", "program": "our DFT code", "energy_above_hull_meV_per_atom": 102, "magnetic_order": "none"}, "notes_on_the_results": {"notes": ["Part of Ce 5d lies far down, among the s bands, which pull its lower mark down to −13.5 eV, and can pull its centre too, which comes out at −3.42 eV, so neither is given as a value.", "The remaining notes are on the crystal's structure and ground state.", "The crystal's relaxation moved far from the starting structure."]}, "run_times": {"this_property": ["Our DFT code, r²SCAN+rVV10 single point with density of states (14 atoms, 48 k-points, 448-point k-mesh for the density of states): 61 s on 16 vCPUs (Intel Xeon)."]}}